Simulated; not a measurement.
{"formula": "La6YGa2", "space_group": "C2/m", "property": "plasma frequency and Fermi velocity", "method": {"name": "r²SCAN", "program": "The DFT code and BoltzTraP2 26.3.1", "known_error": "In our tests on 28 metals, its plasma frequencies missed the measured ones by 13% in the median and were mostly too high, most of all in the magnets Fe and FeSn, at 1.7 and 2.6 times the measured."}, "notes": ["BoltzTraP2 interpolated the bands from 2228 irreducible k-points. The sums over the Fermi surface are at 300 K, without spin–orbit coupling. The plasma frequency is Drude's, unscreened. All electrons are taken to have one mean free path λ, which isn't calculated. Correlations that make electrons heavier are left out.", "These are the figures of the magnetic order that is given, and can change much with that order.", "The remaining notes are on the crystal's structure and ground state.", "r²SCAN can give a metal moments that are too large, or that the real one lacks, and can choose the wrong order."], "values": {"plasma_frequency_eV": 2.03, "rms_fermi_velocity_1e5_m_per_s": 2.34, "resistivity_times_mean_free_path_1e-16_ohm_m2": 30.6, "lowest_plasma_frequency_eV": 1.48, "highest_plasma_frequency_eV": 2.78, "resistivity_times_mean_free_path_along_best_axis_1e-16_ohm_m2": 17.6, "resistivity_times_mean_free_path_along_worst_axis_1e-16_ohm_m2": 53.4}, "structure": {"cell": {"a": 13.233, "b": 3.819, "c": 12.177, "beta": 109.03}, "sites": [["La", "4i", 0.0349, 0, 0.3256], ["La", "4i", 0.3025, 0, 0.3949], ["La", "4i", 0.3151, 0, 0.1243], ["Y", "2a", 0, 0, 0], ["Ga", "4i", 0.3593, 0, 0.8193]], "relaxed_in": "r²SCAN", "starting_structure": "a calculated one from the Alexandria database"}, "ground_state": {"method": "r²SCAN", "program": "dft", "energy_above_hull_meV_per_atom": 48, "magnetic_order": "antiferromagnetic"}, "notes_on_the_results": {"notes": ["The plasma frequency is 2.78 eV along b, 1.55 at 13° from the normal to the ab plane and 1.48 at 13° from a, with a root mean square of 2.03. On their own k-mesh, these sums have 0.93 states per eV and atom at the Fermi level.", "The resistivity times λ is 17.6 × 10⁻¹⁶ Ω m² along b, 44.6 at 11° from [101] and 53.4 at 6° from [10−1], with a harmonic mean of 30.6."]}, "run_times": {"this_property": ["r²SCAN single point with band energies, 13 runs (18 atoms, 160 k-points, spin-polarised): from 86 s (bands at 43 k-points) to 13 min (bands at 320 k-points) on 16 vCPUs, summing to 65 min.", "BoltzTraP2, band interpolation and Boltzmann transport, 5 runs (18 atoms, 30 bands): from 5 s (43 irreducible k-points) to 36 s (2,228 irreducible k-points) on 4 vCPUs (AMD EPYC), summing to 63 s.", "Together these used 17 vCPU-hours."]}}